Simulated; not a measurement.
{"formula": "LaCeO2Cl2", "space_group": "P4mm", "property": "effective masses", "method": {"name": "r²SCAN+U without spin–orbit coupling or phonons, as the bare bands' conductivity masses, averaged over each edge's carriers at 300 K", "program": "The DFT code and BoltzTraP2 26.3.1"}, "notes": ["A carrier's mass is the harmonic mean over directions.", "The distance to the next band is the least at one k-point, among the states within 0.1 eV of the edge.", "The masses are averaged over magnetic domains.", "A density-of-states mass is that of one band with both spins which would hold as many carriers.", "The moments are held in their order, which a real crystal may have lost at 300 K. Another order, even of nearly the same energy, can halve or double a heavy mass.", "Values are capped at 50 mₑ. A heavier mass is only rough, and the interpolation's noise can make it far too light.", "These masses can depend strongly on the U, and with the same U two codes differed by a quarter in one of our tests. Real carriers in such a crystal may hop as small polarons, which are left out.", "The remaining notes are on the crystal's structure and ground state.", "In our tests on UO₂, CeO₂ and CeF₃, the gap in r²SCAN+U was about 1 to 3 eV too narrow (against the measured gaps in Chen and Kaltsoyannis, J. Phys. Chem. C 126, 11426, 2022; Lukens et al., Chemical Science, 2023; and Itoh et al., Journal of Luminescence, 2009).", "r²SCAN+U can choose the wrong magnetic order, or give one to a crystal that really has none."], "caution": "Some of these results are doubtful; see the notes after them.", "structure": {"cell": {"a": 4.099, "c": 6.923}, "sites": [["La", "1a", 0, 0, 0], ["Ce", "1b", 0.5, 0.5, 0.3481], ["O", "2c", 0.5, 0, 0.1768], ["Cl", "1a", 0, 0, 0.5429], ["Cl", "1b", 0.5, 0.5, 0.8064]], "relaxed_in": "r²SCAN+U (U = 1 eV on Ce)", "starting_structure": "a calculated one from the Open Quantum Materials Database"}, "values": {"electron_mass_mₑ": 2.0, "electron_masses_by_direction_mₑ": {"in the ab plane": 1.5, "along c": 4.3}, "electron_density_of_states_mass_mₑ": 1.2, "effective_density_of_conduction_states_at_300_K_per_cm3": 3.2e+19, "conduction_bottom_at": "Γ", "distance_to_the_next_conduction_band_of_its_spin_eV": 0.34, "distance_to_the_conduction_bottom_of_the_other_spin_eV": 0.37, "hole_mass_mₑ": 30, "hole_masses_by_direction_mₑ": {"in the ab plane": 22, "along c": "over 50"}, "hole_density_of_states_mass_mₑ": 11, "effective_density_of_valence_states_at_300_K_per_cm3": 9.1e+20, "valence_top_at": "Z", "distance_to_the_next_valence_band_of_its_spin_eV": 2.7, "distance_to_the_valence_top_of_the_other_spin_eV": 2.7}, "ground_state": {"method": "r²SCAN+U", "program": "dft", "energy_above_hull_meV_per_atom": 1, "magnetic_order": "ferromagnetic", "kind_of_order_is_decided_in_this_method": false}, "notes_on_the_results": {"notes": ["Holes, whose edge lies at Z: 21.6 mₑ in the ab plane and 170 along c, with a harmonic mean of 30.5. Their density-of-states mass, that of one band with both spins which would hold as many carriers as all their valleys do, is 10.9 mₑ. At the edge's own wavevector, the next band of its spin lies 2.91 eV lower. Among the states within 0.1 eV of the edge, that vertical distance falls to about 2.70 eV. The other spin's edge lies about 2.70 eV lower.", "The gap of these bands, 1.49 eV, is well under HSE06's, 3.45, so their edges may be other states than the real ones, or have other shapes.", "The conduction band may be cerium's 4f, which r²SCAN misplaces.", "The remaining notes are on the crystal's structure and ground state.", "The magnetic order is undecided, since the lowest states are too close to rank with confidence.", "The gap depends on the order: in r²SCAN+U and on the same k-points, another state, with opposed spins and no net moment, has a gap that is 0.15 eV wider."], "on_the_method": {"known_error": "We have no test on magnets or on bands as narrow as its holes', whose masses depend strongly on the functional and the U, and whose real carriers often hop as small polarons."}}, "run_times": {"this_property": ["r²SCAN+U single point with band energies, 3 runs (6 atoms, 336 k-points, spin-polarised): from 54 s (bands at 96 k-points) to 2.5 min (bands at 90 k-points) on 4 vCPUs (Intel Xeon), summing to 5.0 min.", "r²SCAN+U single point with band energies, 2 runs (6 atoms, 336 k-points, bands at 320 k-points, spin-polarised): 27 to 30 s each on 16 vCPUs (AMD EPYC).", "BoltzTraP2, band interpolation and Boltzmann transport (6 atoms, 5 bands, 208 irreducible k-points): 7 s on 4 vCPUs (Intel Xeon).", "Together these used 36 vCPU-minutes."]}}